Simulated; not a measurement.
{"formula": "Nb2GeSiSb2", "space_group": "P-4m2", "property": "surface energy and work function", "of": {"face": "(1 0 0)", "termination": "half a plane of NbGeSb, with NbSiSb at 1.85 Å beneath it as cut"}, "method": {"name": "r²SCAN on a slab", "program": "dft", "known_error": "In our r²SCAN tests, work functions were 0.2 eV too low on average and up to 0.7 (37 faces of 16 crystals), and five elements' mean surface energies within 21% of measurement; compounds' are untested."}, "notes": ["The surface stress is rough: in our test on one face of a metal, it went from 0.8 to 1.9 N/m with the mesh and the thickness.", "The cut leaves half of one plane on each side, and a face that ends in a whole plane can have very different values.", "The slab is bare and stoichiometric. A learned potential (PET-OMat) chose its cut and starting positions, from which r²SCAN relaxed it. A reconstruction may have been missed, and no other thickness was tried.", "The values leave out spin–orbit coupling."], "values": {"surface_energy_J_per_m2": 1.66, "work_function_eV": 4.49, "tensile_surface_stress_averaged_over_directions_N_per_m": 1.5, "outer_atoms_move_out_from_slab_middle_A": {"Nb": -0.24, "Ge": -0.09, "Sb": 0.04}}, "structure": {"cell": {"a": 3.692, "c": 8.228}, "sites": [["Nb", "2g", 0, 0.5, 0.2422], ["Ge", "1a", 0, 0, 0], ["Si", "1b", 0.5, 0.5, 0], ["Sb", "2g", 0, 0.5, 0.6149]], "relaxed_in": "r²SCAN", "starting_structure": "a calculated one from the Open Quantum Materials Database", "slab": {"atoms": 48, "thickness_A": 14.8, "surface_cell": {"a": 3.69, "b": 16.46, "gamma": 90.0}}}, "ground_state": {"method": "r²SCAN", "program": "dft", "energy_above_hull_meV_per_atom": 6, "magnetic_order": "none"}, "notes_on_the_results": {"notes": ["The cut breaks 13.2 Nb–Sb (2.86 Å), 6.6 Ge–Si (2.61 Å), 6.6 Sb–Sb (3.22 Å), 3.3 Nb–Ge (2.72 Å) and 3.3 Nb–Si (2.72 Å) bonds per nm², for the two new faces together.", "Another cut of this face gives 1.6 J/m², as the mean of its two sides."]}, "run_times": {"this_property": ["The learned potential PET-OMat, first guess at the structure, which DFT may not use (6 atoms): 9 s on 4 vCPUs (Intel Xeon).", "The learned potential PET-OMat, screening and relaxations of candidate slabs, 3 runs (at most 112 atoms): from 32 s (1 face) to 69 s (12 faces) on 16 vCPUs, summing to 2.6 min.", "r²SCAN relaxation in a fixed cell, 5 runs (cell with vacuum): from 16 s (12 atoms, 100 k-points, 4 steps) to 1.8 min (60 atoms, 20 k-points, 8 steps) on 16 vCPUs, summing to 3.9 min.", "r²SCAN single point, 4 runs: from 16 s to 40 s (both of those: 6 atoms, 1,800 k-points) on 4 vCPUs (AMD EPYC), summing to 1.8 min.", "r²SCAN single point, 6 runs: from 22 s (12 atoms, 960 k-points) to 3.3 min (60 atoms, 48 k-points, cell with vacuum) on 16 vCPUs, summing to 6.1 min.", "Together these used 3.5 vCPU-hours.", "These runs were for 5 cuts of its faces together."]}}